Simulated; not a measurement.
{"formula": "Fe3GaAs", "space_group": "P-6m2", "property": "magnetocrystalline anisotropy and orbital moments", "method": {"name": "r²SCAN with spin–orbit coupling, in the projected form, by second variation, summed by tetrahedra", "program": "dft", "known_error": "On 20 ferromagnetic metals in our tests, given their measured structures and orders, it had the measured easy direction for 16 and the anisotropy constant within a factor of two for 10, but another order can reverse its sign. r²SCAN has no unique form for spins that can tilt. On 60 random magnets with small cells, in the DFT code but with smearing, older PAW data and coarser k-meshes, the spin–orbit part in its multicollinear form, which we trust less, differed from the projected form's by a median of 21%, and had the other sign for 6. In the projected form, second variation came within 10% of self-consistent runs for 56 of the 58 of those that had both."}, "notes": ["The anisotropy field is 2K/M, the magnetic hardness is √(K/μ₀M²), and the bound on the energy product is for a coercivity as large as that field.", "The anisotropy is for 0 K, and includes the dipolar energy. We haven't tested the orbital moments against measurements.", "An element's sites are numbered as they come in the structure.", "The remaining notes are on the crystal's structure and ground state.", "r²SCAN puts the magnetic metals Cr, Fe and Co too low in energy beside many of their compounds, so one that has been made can seem unstable, most of all where that element is among its competing phases.", "r²SCAN can give a metal moments that are too large, or that the real one lacks, and can choose the wrong order."], "structure": {"cell": {"a": 4.057, "c": 4.902}, "sites": [["Fe", "1a", 0, 0, 0], ["Fe", "2h", "1/3", "2/3", 0.249], ["Ga", "1e", "2/3", "1/3", 0], ["As", "1b", 0, 0, 0.5]], "relaxed_in": "r²SCAN", "starting_structure": "a calculated one from the Alexandria database"}, "values": {"anisotropy_constant_MJ_per_m3": 0.42, "anisotropy_energy_meV_per_magnetic_atom": 0.061, "easy_axis": "c", "direction_is_clear_of_the_k_point_error": true, "anisotropy_field_T": 0.84, "magnetic_hardness_parameter": 0.58, "bound_on_the_energy_product_kJ_per_m3": 311, "spin_magnetisation_T": 1.25, "orbital_moments_μB": {"spins along c": {"Fe1": 0.072, "Fe2": 0.068, "Ga": -0.005, "As": 0.007}, "spins along a": {"Fe1": 0.052, "Fe2": 0.067, "Ga": -0.003, "As": 0.001}}}, "ground_state": {"method": "r²SCAN", "program": "dft", "energy_above_hull_meV_per_atom": 119, "magnetic_order": "ferromagnetic"}, "notes_on_the_results": {"notes": ["Spin–orbit coupling is added to the collinear state by second variation. In r²SCAN the spin moments within atomic spheres are Fe1 2.26, Fe2 2.81, Ga −0.09, As −0.06 μB.", "The easy axis is c. Spins at right angles to it, along a, cost 0.061 meV per magnetic atom more, so K = 0.42 MJ/m³, to within about 0.05 from the k-points and how they are summed.", "In meV per magnetic atom, the energy along a less that along c is made of +0.0379 from spin–orbit coupling in second variation with smearing, −0.0047 from removing the smearing and +0.0275 from the dipolar fields between the atoms (without a sample's shape). Half the change in each element's spin–orbit energy is Fe +0.0349, Ga +0.0017, As +0.0032. That splits what two elements cause together equally between them, and would add up to the first part if second order were exact.", "Orbital moments are means over a site's atoms, projected on orthogonalised (Löwdin) atomic orbitals, in second variation, and positive where parallel to the atom's spin.", "The dipolar part is summed over the spin density of the run without spin–orbit coupling. It leaves out each atom's field on itself, taking an atom to be all the points that lie nearest to it. With touching spheres as the atoms, it would be +0.0269 meV per magnetic atom, in place of +0.0275.", "In its projected form, r²SCAN sees the spin density only along the direction that is being tested, so a tilt of the spins away from that direction has no exchange field.", "The finest k-mesh has 17,496 points. The directions' energies are summed on it by tetrahedra, which have no smearing but converge more slowly with the k-mesh. The density, the spin and orbital moments and the elements' shares have a Gaussian smearing of 0.1 eV. The PAW data and the cutoff, of 561 eV, are the defaults of the DFT code."]}, "run_times": {"this_property": ["r²SCAN single point (5 atoms, 648 k-points, spin-polarised): 12 s on 4 vCPUs (Intel Xeon).", "NumPy and SciPy, dipolar sum over the spin density: 2 s on 4 vCPUs (Intel Xeon).", "r²SCAN single point with force-theorem magnetic anisotropy, continued from the converged state, 2 runs (5 atoms, 648 k-points, spin-polarised): 89 s (5,184-point k-mesh for the non-self-consistent bands) and 2.9 min (17,496-point k-mesh for the non-self-consistent bands) on 4 vCPUs (Intel Xeon).", "Together these used 18 vCPU-minutes."]}}